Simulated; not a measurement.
{"formula": "C14H14ClN", "space_group": "P-1", "property": "relaxed structure and formation energy", "method": {"name": "r²SCAN+rVV10", "program": "dft", "known_error": "On molecular and organic crystals with hydrogen in our tests, none with a Hubbard U, it put 14 formation energies 0.1 eV per atom below their measured enthalpies, and made volumes 5% too small, on average. Its competing phases and elements may have used any of our builds. Put on one zero, their energies agreed within 0.13 meV per atom in nine of ten, but about one magnetic run in fifty ended in another state."}, "notes": ["The hull is built from a list of measured and predicted phases of these elements, in the same method. Most of those were relaxed by a learned potential and then loosely by DFT, which in a few left the potential's cell as it was.", "The formation energy leaves out zero-point energy, which matters with so much hydrogen.", "The cohesive energy is relative to free atoms, and not to free molecules.", "An organic compound can lie far above the hull and still keep, since its bonds change only over high barriers.", "The groups are judged by their atoms' distances, and leave out bonds to metals.", "A label such as C1 counts that element's sites, in the structure's order.", "The formation energy is relative to graphite, H₂ molecules, N₂ molecules and Cl₂ molecules.", "Our list of phases has no other structure of this formula, so none was compared.", "In a crystal of molecules, the gap in r²SCAN+rVV10 was typically 35 to 45% narrower than by G₀W₀ in our tests."], "structure": {"cell": {"a": 7.926, "b": 8.458, "c": 8.857, "alpha": 93.09, "beta": 94.78, "gamma": 113.97}, "sites": [["C", "2i", -0.0105, 0.1654, 0.1551], ["C", "2i", 0.0304, 0.1572, 0.3073], ["C", "2i", 0.1332, 0.2346, 0.0622], ["C", "2i", 0.2087, 0.7979, 0.3549], ["C", "2i", 0.2168, 0.2173, 0.3728], ["C", "2i", 0.2296, 0.6406, 0.4195], ["C", "2i", 0.2761, 0.8346, 0.1991], ["C", "2i", 0.316, 0.2914, 0.1222], ["C", "2i", 0.3622, 0.2828, 0.278], ["C", "2i", 0.4196, 0.681, 0.4974], ["C", "2i", 0.4226, 0.2589, 0.5861], ["C", "2i", 0.4469, 0.2477, 0.7546], ["C", "2i", 0.4548, 0.6674, 0.6501], ["C", "2i", 0.4842, 0.8892, 0.1968], ["H", "2i", 0.0772, 0.8972, 0.6188], ["H", "2i", 0.0618, 0.7747, 0.3477], ["H", "2i", 0.1539, 0.8808, 0.894], ["H", "2i", 0.0992, 0.2414, 0.9423], ["H", "2i", 0.1295, 0.59, 0.5008], ["H", "2i", 0.193, 0.5367, 0.327], ["H", "2i", 0.2013, 0.7174, 0.1195], ["H", "2i", 0.2386, 0.9364, 0.1561], ["H", "2i", 0.2831, 0.9135, 0.4356], ["H", "2i", 0.3109, 0.2187, 0.7925], ["H", "2i", 0.4263, 0.3426, 0.0504], ["H", "2i", 0.4379, -0.0117, 0.7314], ["H", "2i", 0.4562, 0.6251, 0.1891], ["H", "2i", 0.482, 0.0853, 0.9193], ["N", "2i", 0.25, 0.2102, 0.5243], ["Cl", "2i", 0.2737, 0.5907, 0.7631]], "relaxed_in": "r²SCAN+rVV10", "before_relaxation": {"source": "a measured one from the Crystallography Open Database", "space_group": "P-1", "cell": {"a": 8.213, "b": 8.727, "c": 9.042, "alpha": 90.5, "beta": 95.32, "gamma": 113.86}, "sites": [["C", "2i", 0.0114, 0.1698, 0.1576], ["C", "2i", 0.0505, 0.1585, 0.3057], ["C", "2i", 0.1496, 0.2384, 0.0657], ["C", "2i", 0.2027, 0.7822, 0.3589], ["C", "2i", 0.2301, 0.2161, 0.3693], ["C", "2i", 0.2338, 0.6327, 0.4252], ["C", "2i", 0.2719, 0.8287, 0.2085], ["C", "2i", 0.3244, 0.2922, 0.1229], ["C", "2i", 0.3696, 0.2824, 0.2761], ["C", "2i", 0.4192, 0.6798, 0.5032], ["C", "2i", 0.4282, 0.2557, 0.5791], ["C", "2i", 0.4511, 0.2398, 0.7448], ["C", "2i", 0.4537, 0.6674, 0.653], ["C", "2i", 0.4727, 0.8889, 0.2081], ["H", "2i", 0.042, 0.8877, 0.6344], ["H", "2i", 0.0753, 0.7552, 0.349], ["H", "2i", 0.1074, 0.8681, 0.8828], ["H", "2i", 0.1218, 0.2473, 0.965], ["H", "2i", 0.147, 0.5817, 0.4953], ["H", "2i", 0.2128, 0.5493, 0.3458], ["H", "2i", 0.2139, 0.7314, 0.1398], ["H", "2i", 0.237, 0.9161, 0.1713], ["H", "2i", 0.2609, 0.879, 0.4279], ["H", "2i", 0.3358, 0.2083, 0.7826], ["H", "2i", 0.4146, 0.3357, 0.0605], ["H", "2i", 0.4693, 0.0118, 0.7256], ["H", "2i", 0.4697, 0.6514, 0.2092], ["H", "2i", 0.4967, 0.0783, 0.8913], ["N", "2i", 0.2613, 0.2053, 0.5193], ["Cl", "2i", 0.2787, 0.5915, 0.7657]]}}, "values": {"formation_energy_eV_per_atom": -0.072, "energy_above_hull_meV_per_atom": 176, "cohesive_energy_eV_per_atom": 4.96, "band_gap_eV": 3.12, "gap_is_direct": false, "least_direct_gap_eV": 3.23, "density_g_per_cm3": 1.43, "volume_Å3_per_atom": 8.97, "magnetic_order": "none", "covalent_groups_of_non_metals_per_formula_unit": {"C14H14ClN": 1}, "dimensions_of_bonding": 0, "is_polar": false, "nearest_neighbours_Å": {"C–H": 1.08, "C–N": 1.32, "C–C": 1.37, "C–Cl": 1.74}, "neighbours": {"C1, C2, C3 and C8": "1 H at 1.08 Å and 2 C at 1.37 to 1.41 Å (C–C–C 120 to 121°)", "C4, C6, C7, C12 and C14": "2 H at 1.09 to 1.10 Å (106 to 108° apart) and 2 C at 1.50 to 1.54 Å (C–C–C 114 to 115°)", "C5 and C11": "1 N at 1.32 to 1.36 Å and 2 C at 1.41 to 1.50 Å", "C9 and C10": "3 C at 1.38 to 1.50 Å", "C13": "2 C at 1.38 and 1.42 Å (122° apart) and 1 Cl at 1.74 Å", "H1, H2, H3, H4, H5, H6, H7, H8, H9, H10, H11, H12, H13 and H14": "1 C at 1.08 to 1.10 Å", "N": "2 C at 1.32 and 1.36 Å (119° apart)", "Cl": "1 C at 1.74 Å"}, "lowest_mixture_of_other_formulas": [{"formula": "CH4", "space_group": "I-43m", "share_of_atoms": 0.417, "formation_energy_eV_per_atom": -0.258, "structure_is_from": "the Materials Project"}, {"formula": "C", "share_of_atoms": 0.383}, {"formula": "NH4Cl", "space_group": "P-43m", "share_of_atoms": 0.2, "formation_energy_eV_per_atom": -0.706, "structure_is_from": "the Materials Project"}], "energy_above_that_mixture_meV_per_atom": 176}, "measured": ["Measured at an unlisted temperature: a = 8.213 Å, b = 8.727 Å, c = 9.042 Å, α = 90.50°, β = 95.32° and γ = 113.86° (Acta Crystallographica C, 2008; COD 2016777). The relaxed volume is 8.7% smaller. In the measured cell, the relaxed fractional coordinates put every atom but H within 0.17 Å of its measured place, and every H within 0.36 Å. A measured place of H is often rough, above all where it was found with X-rays, which hardly see H and put it too near the atom that it is bonded to."], "notes_on_the_results": {"notes": ["DFT reaches this structure both by itself and after a learned potential has taken the relaxation's first steps. No distortion of lower symmetry was looked for, except any that an order of spins or orbitals brings, so the crystal may be unstable against one.", "Its volume ends 9% smaller than in the measured structure from which it began. The calculation leaves out thermal and zero-point expansion.", "The strongest bonds, judged by their lengths, form separate C₁₄H₁₄NCl groups, and the shortest contact between those is H–H at 2.00 Å. Between atoms other than H it is C–C at 3.37 Å.", "No moments survive from a start with parallel spins.", "The band gap is indirect, from a point near k = (−0.47, 0.23, 0.27) to the zone-boundary point k = (0, 0.5, 0). The least direct gap lies at the zone-boundary point k = (−0.5, 0.5, 0.5). Here k is in the reciprocal axes of the conventional cell."]}, "run_times": {"relaxation_and_ground_state": ["The learned potential PET-MAD, first guess at the structure, which DFT may not use (60 atoms): 33 s on 4 vCPUs (Intel Xeon).", "r²SCAN+rVV10 single point, 2 runs (60 atoms, 3×3×3 k-mesh, spin-polarised): 15 to 17 s each on 16 vCPUs (AMD EPYC).", "r²SCAN+rVV10 relaxation, 4 runs (60 atoms): from 11 s (3×3×3 k-mesh, 2 steps) to 40 s (3×3×3 k-mesh, 14 steps) on 16 vCPUs (AMD EPYC), summing to 99 s.", "r²SCAN+rVV10 single point with band energies, 3 runs (60 atoms, 3×3×3 k-mesh): from 10 s (bands at 15 k-points) to 25 s (bands at 107 k-points) on 16 vCPUs (AMD EPYC), summing to 53 s.", "Together these used 51 vCPU-minutes."]}}